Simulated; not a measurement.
{"formula": "GdAu2Zn3", "space_group": "P6/mmm", "property": "electric field gradients and quadrupole couplings", "method": {"name": "r²SCAN", "program": "dft", "known_error": "These runs use the DFT code's usual PAW data, as the ground state did."}, "notes": ["The gradients are for atoms at rest. Vzz is the tensor's principal value of largest size. A coupling is the size of eQVzz/h, for the isotope's tabulated quadrupole moment Q (Stone, IAEA, INDC(NDS)-0833, 2021).", "Spin–orbit coupling is left out, which can move the gradients at and beside Gd and Au. In our tests it moved some heavy elements' by next to nothing, and Bi's in Bi₂Se₃ by over half.", "The gradient at Gd is less sure than the known error says: in our tests on three metals, Gd's was 0.4 to 1.6 times the measured one.", "The gradients are those of the magnetic state, whose order, uneven filling of the orbitals or slight distortion can give a site a gradient or an asymmetry that the structure's symmetry forbids. Where it makes a site's atoms differ, the largest is given. An NQR line leaves out the hyperfine field of that order, which would split it.", "The remaining notes are on the crystal's structure and ground state.", "r²SCAN can choose the wrong magnetic order in a metal."], "caution": "Some of these results are doubtful; see the notes after them.", "structure": {"cell": {"a": 5.331, "c": 4.419}, "sites": [["Gd", "1a", 0, 0, 0], ["Au", "2c", "1/3", "2/3", 0], ["Zn", "3g", 0.5, 0, 0.5]], "relaxed_in": "r²SCAN", "starting_structure": "a calculated one from the Open Quantum Materials Database"}, "values": {"sites": {"Gd": {"Vzz_1e21_V_per_m2": 13.8, "asymmetry": 0.0, "isotope": "155Gd", "quadrupole_coupling_size_MHz": 425, "highest_NQR_line_MHz": 213}, "Au": {"Vzz_1e21_V_per_m2": -12.2, "asymmetry": 0.0, "Vzz_axis": "along c", "isotope": "197Au", "quadrupole_coupling_size_MHz": 161, "highest_NQR_line_MHz": 80.7}, "Zn": {"Vzz_1e21_V_per_m2": -4.17, "asymmetry": 0.99, "isotope": "67Zn", "quadrupole_coupling_size_MHz": 12.3, "highest_NQR_line_MHz": 3.26}}}, "ground_state": {"method": "r²SCAN", "program": "dft", "energy_above_hull_meV_per_atom": 0, "magnetic_order": "ferromagnetic", "kind_of_order_is_decided_in_this_method": false}, "notes_on_the_results": {"notes": ["By Löwdin's projections in the DFT code, Au's d orbitals hold 9.68 electrons, and dxy + dx²−y² − (dxz + dyz)/2 − dz² is −0.01, with z along the axis of Vzz. These counts move charge from anions to cations, so they compare only between sites with like neighbours, and to about 0.03 electron. A positive imbalance makes Vzz more positive, but uneven p orbitals, which aren't counted, often outweigh it.", "The gradient at Au is less sure than the known error says. Those of linear gold(I) were 11 to 38% too small, and those of square-planar gold(III) up to 1.9 mm/s off, most of all where the measured one is near zero.", "At Gd and Zn, a coarser mesh of k-points may change the gradient by up to a quarter, or by 0.04 × 10²¹ V/m² where it is small.", "Where the asymmetry is near 1, Vzz's sign and axis say little.", "The remaining notes are on the crystal's structure and ground state.", "The magnetic order is undecided, since the lowest states are too close to rank with confidence."]}, "run_times": {"this_property": ["r²SCAN single point with electric field gradients, 3 runs (6 atoms, 4,864 k-points, spin-polarised): 1.8 to 4.7 min each on 4 vCPUs (Intel Xeon), summing to 8.6 min.", "r²SCAN search for the lowest filling of the orbitals with electric field gradients (6 atoms, 4,864 k-points, spin-polarised): 2.8 min on 4 vCPUs (Intel Xeon).", "r²SCAN single point with electric field gradients on a coarser k-mesh as a check, 3 runs (6 atoms, 2,160 k-points, spin-polarised): 47 s to 2.5 min each on 4 vCPUs (Intel Xeon), summing to 4.8 min.", "r²SCAN search for the lowest filling of the orbitals with electric field gradients on a coarser k-mesh as a check (6 atoms, 2,160 k-points, spin-polarised): 2.2 min on 4 vCPUs (Intel Xeon).", "r²SCAN single point (6 atoms, 1,200 k-points, spin-polarised): 1.8 min on 4 vCPUs (Intel Xeon).", "Together these used 81 vCPU-minutes."]}}